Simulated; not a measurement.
{"formula": "Cd2Sn2AsP3", "space_group": "C2", "property": "point defect", "of": {"defect": "Sn vacancy"}, "method": {"name": "HSE06 supercell at one k-point, with the atoms held where r²SCAN+rVV10 left them after a search in PBEsol, and corrected for its size", "program": "VASP 6.6.1, with our DFT code for the band gap and the permittivities, and pydefect 0.10.1 for the correction"}, "notes": ["Charges from +2 to −4 were calculated, in a supercell of 48 atoms whose images lie 11.1 Å apart. There, at one mean-value k-point, away from Γ, VASP relaxed 50 defect structures with PBEsol, and then, with r²SCAN+rVV10, the best at each charge that the defect held. A relaxation stops, often at its first step in the second functional, once it is predicted to gain under 4 meV more in the first or 8 meV in the second, and that gain is counted. One that runs out of steps may have up to 50 meV left. The size correction (after Kumagai and Oba) uses a static permittivity of 13.9 to 14.3 by axis."], "caution": "Some of these results are doubtful; see the notes after them.", "structure": {"cell": {"a": 13.079, "b": 5.939, "c": 5.977, "beta": 116.97}, "sites": [["Cd", "4c", 0.1297, 0, 0.8697], ["Sn", "4c", 0.1256, 0.511, 0.3785], ["As", "2a", 0, 0.2561, 0], ["P", "2b", 0, 0.751, 0.5], ["P", "4c", 0.2505, 0.2596, 0.7409]], "relaxed_in": "r²SCAN+rVV10", "starting_structure": "a calculated one from the Open Quantum Materials Database"}, "values": {"host_band_gap_eV": 0.97, "stable_charges": [2, 0], "further_charges_may_be_stable": true, "transition_levels": [{"charges": "+2/0", "above_valence_band_eV": 0.15, "below_conduction_band_eV": 0.82}]}, "ground_state": {"method": "r²SCAN+rVV10", "program": "our DFT code", "energy_above_hull_meV_per_atom": 2, "magnetic_order": "none"}, "notes_on_the_results": {"notes": ["VASP then ran HSE06 on three of the defect's structures and on the perfect cell, with the atoms held. Those are the states that were stable in r²SCAN or might become so, and the hybrid hasn't tested any other charge. The valence-band top is the perfect cell's highest level, moved by r²SCAN's step from its k-point to the true top, and the gap of 1.0 eV is HSE06's by our DFT code. These values leave out spin–orbit coupling, which narrows the ground state's gap by 0.02 eV.", "As the Fermi level rises through the gap, the defect's charge goes from +2 to 0. (+2/0) lies 0.15 eV above the valence-band top and 0.82 eV below the conduction-band bottom. It takes more than one electron at once, but there the charge +1 lies 0.06 eV higher, so near that a negative U isn't shown. No negative state was found to be stable in the gap.", "Counting from the valence-band top, the study from r²SCAN+rVV10's energies, in the same gap, has (+2/0) at 0.05 eV.", "At a charge of 0, one As atom nearby moves 2.4 Å, into the empty site, and then has 3 P at 2.38 Å. At a charge of +2, one P atom nearby moves 2.4 Å, into the empty site, and then has 2 P at 2.23 Å and 1 As at 2.36 Å.", "At a charge of −2 or above, the vacancy's holes can bond the anions around it in many ways. So further starting structures brought those anions together, or moved one towards the empty site. The most promising new structures, if any, were also relaxed in r²SCAN+rVV10, and count where it finds them clearly lower. A still lower one isn't ruled out. That near the valence-band top, and at so high a charge, (+2/0) may not lie in the gap at all, given the error of the correction for the cell's size.", "At a charge of 0 it has in effect become As on Sn's site beside a vacancy of As. At a charge of +2 it has in effect become P on Sn's site beside a vacancy of P. No barrier to that change was calculated, so a plain vacancy may persist, with other levels. Only the nearest neighbours are listed, so longer bonds may be left out.", "The remaining notes are on the crystal's structure and ground state.", "At its size, the gap in r²SCAN+rVV10 is typically 20 to 40% too narrow, by our tests, and can be under half the real one."], "on_the_method": {"known_error": "This sort of defect wasn't checked systematically, but donors' levels deeper than 0.1 eV were 0.3 eV from measured ones on average, and anion vacancies' 0.5 eV."}}, "run_times": {"this_property": ["Our DFT code, r²SCAN single point, 2 runs (8 atoms): 12 s (48 k-points) and 27 s (200 k-points) on 4 vCPUs.", "Our DFT code, r²SCAN single point with band energies, 2 runs (8 atoms, 128 k-points): 17 s (bands at 5 k-points) and 34 s (bands at 194 k-points) on 4 vCPUs (Intel Xeon 6975P-C).", "Our DFT code, HSE06 single point (8 atoms, 75 k-points): 68 s on 16 vCPUs (AMD EPYC).", "Our DFT code, r²SCAN single point with band energies (8 atoms, 5×5×5 k-mesh, bands at 4 k-points): 10 s on 4 vCPUs (Intel Xeon 6975P-C).", "Our DFT code, r²SCAN DFPT Γ-point phonons, permittivity and Born charges with their ground state (8 atoms, 200 k-points, further k-points of its own for the field's response): 20 min on 4 vCPUs (Intel Xeon Platinum 8259CL).", "pydefect, finite-size charge corrections, 46 runs: 2 to 5 s each on 4 vCPUs, summing to 1.9 min.", "Its runs, timed or not, include those on the perfect crystal, and the semilocal search for the defect's structures."]}}